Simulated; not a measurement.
{"material": "amorphous Ga₂Sr₂O₅ on Si", "family": "amorphous insulators on silicon, germanium and other cubic channels", "design": {"channel": "Si", "host": "Ga", "guest": "Sr", "share": 0.5, "nitrogen": 0}, "what": "one cell of amorphous Ga₂Sr₂O₅", "formula": "Ga24Sr24O60", "method": "Quenched from the melt with the learned potential PET-MAD, which also gave the vibrations, and relaxed with its cell in r²SCAN (our DFT code). The gap with vibrations is from one snapshot, so its difference from the gap at rest is noisy. A gap is at Γ. It passes over one filled level for every 20 anions, and up to as many empty ones that are spread over fewer than ten atoms. The optical permittivity is from r²SCAN in VASP.", "check_against_measurements": {"summary": "This method failed its check, against internal photoemission from one group on 12 channels and photoemission from seven groups on silicon. Between channels, a change in the insulator's conduction edge over the channel's valence edge was 0.68 eV off (root mean square), where 0.5 was allowed and predicting no change gives 0.70. A change of insulator was 0.69 eV off for electrons, against 0.64, and 0.87 for holes, against 0.92. Without silica, both were about twice as far off as predicting no change. Against internal photoemission, the conduction edges of insulators other than silica lay 0.5 eV too low on silicon, on average, and 0.5 eV too high on germanium. Barriers for holes were 0.7 eV too high on average, and Al₂O₃'s and HfO₂'s on silicon 0.9 to 2.3 eV too high. Nine of the alloy channels weren't compared, SiGe among them. The channel's gap, which the barrier for electrons subtracts, is unchecked, as are the density, the permittivity and the bonds.", "properties": {}}, "caveats": ["By our own rule, a cell is partly crystallised if its cations' strongest Bragg peak is over half a perfect crystal's. Glassy ones have 0.15 to 0.4 of it, and some lie between.", "The hybrid's gaps of these glasses can miss those of real films by about 2 eV either way. Silica's is 9.9 eV against a measured 8.9 (Afanas'ev and Stesmans, 2000)."], "quench_ps": 13.8, "partly_crystallised": false, "density_g_cm3": 4.475, "optical_permittivity_zz": 3.128, "gap_ev": {"r2scan": 2.751, "hse06": 3.79, "dielectric_dependent_pbe0": 5.166, "dielectric_dependent_pbe0_with_vibrations": 4.848}, "cations": {"Ga": {"anions_around": 4.042, "median_bond_angstrom": 1.859}, "Sr": {"anions_around": 5.792, "median_bond_angstrom": 2.541}}, "largest_force_left_ev_angstrom": 0.045, "structure_from_learned_potential": {"lattice_angstrom": [[12.09, 0.0, 0.0], [0.0, 12.09, 0.0], [0.0, 0.0, 12.09]], "sites_fractional": [["Sr", 0.2322, 0.3723, 0.5444], ["O", 0.2602, 0.4983, 0.6953], ["O", 0.7666, 0.1341, 0.712], ["Sr", 0.9168, 0.0868, 0.5856], ["Ga", 0.3358, 0.2048, 0.8399], ["Sr", 0.2844, 0.2873, 0.109], ["O", 0.8111, 0.2585, 0.5119], ["Ga", 0.5331, 0.8414, 0.2944], ["Ga", 0.0901, 0.0255, 0.3142], ["O", 0.8849, 0.6766, 0.2792], ["Ga", 0.749, 0.3401, 0.1384], ["O", 0.9707, 0.0961, 0.3802], ["Sr", 0.9438, 0.7433, 0.4529], ["Ga", 0.7575, 0.2455, 0.3692], ["Ga", 0.5593, 0.2217, 0.9928], ["Ga", 0.5038, 0.2581, 0.4782], ["Sr", 0.4304, 0.5651, 0.5781], ["Sr", 0.0794, 0.9622, 0.8831], ["Ga", 0.3407, 0.5185, 0.824], ["O", 0.4596, 0.9056, 0.8574], ["O", 0.2849, 0.0665, 0.8013], ["O", 0.163, 0.6476, 0.2524], ["O", 0.977, 0.2911, 0.864], ["Sr", 0.7327, 0.5771, 0.6839], ["O", 0.817, 0.3529, 0.2784], ["O", 0.422, 0.2667, 0.7308], ["Ga", 0.3629, 0.4231, 0.339], ["O", 0.5912, 0.3455, 0.9075], ["O", 0.8396, 0.9216, 0.4754], ["O", 0.3442, 0.6733, 0.8194], ["O", 0.9624, 0.5756, 0.7408], ["O", 0.1258, 0.6551, 0.8947], ["O", 0.7208, 0.4866, 0.1005], ["O", 0.3176, 0.469, 0.9644], ["Sr", 0.3339, 0.6534, 0.1458], ["O", 0.1299, 0.69, 0.492], ["Sr", 0.6263, 0.0054, 0.7953], ["O", 0.0726, 0.453, 0.4249], ["O", 0.9828, 0.0812, 0.0031], ["Ga", 0.533, 0.3622, 0.7675], ["O", 0.4025, 0.4587, 0.2007], ["Sr", 0.7978, 0.0423, 0.0719], ["O", 0.3945, 0.1503, 0.4496], ["Sr", 0.9468, 0.4349, 0.5751], ["Ga", 0.4724, 0.0324, 0.5134], ["Sr", 0.1078, 0.447, 0.9286], ["O", 0.6562, 0.7544, 0.3318], ["Sr", 0.5213, 0.4848, 0.0397], ["O", 0.7204, 0.8341, 0.7265], ["Ga", 0.614, 0.8011, 0.0564], ["O", 0.6077, 0.2744, 0.1294], ["O", 0.4896, 0.5072, 0.7756], ["Ga", 0.7005, 0.2263, 0.6152], ["O", 0.0812, 0.2721, 0.6222], ["O", 0.5445, 0.9506, 0.4097], ["Sr", 0.3852, 0.9709, 0.0497], ["O", 0.6949, 0.8829, 0.953], ["O", 0.6087, 0.2765, 0.3733], ["O", 0.3747, 0.1105, 0.2024], ["O", 0.8404, 0.2556, 0.0544], ["O", 0.2397, 0.8272, 0.0273], ["O", 0.6631, 0.3598, 0.6814], ["Ga", 0.3487, 0.9339, 0.7631], ["O", 0.0542, 0.0767, 0.728], ["O", 0.8392, 0.9132, 0.2218], ["O", 0.7383, 0.7226, 0.1067], ["Sr", 0.6674, 0.8238, 0.5321], ["O", 0.933, 0.8052, 0.8784], ["Ga", 0.2434, 0.7548, 0.8969], ["Ga", 0.7796, 0.7774, 0.2427], ["Ga", 0.9725, 0.6557, 0.8699], ["Sr", 0.0382, 0.3, 0.2847], ["O", 0.5114, 0.6954, 0.0278], ["O", 0.1992, 0.2701, 0.8534], ["Ga", 0.0773, 0.2244, 0.7683], ["Sr", 0.2176, 0.0855, 0.6052], ["O", 0.7587, 0.1119, 0.296], ["Ga", 0.2841, 0.1425, 0.3198], ["O", 0.5776, 0.6742, 0.6157], ["Ga", 0.9903, 0.2298, 0.0132], ["O", 0.2189, 0.8496, 0.7709], ["O", 0.9378, 0.5907, 0.0057], ["O", 0.7397, 0.6469, 0.8845], ["Ga", 0.852, 0.0009, 0.347], ["Sr", 0.5366, 0.7195, 0.8168], ["O", 0.5729, 0.1483, 0.5691], ["Ga", 0.7882, 0.6002, 0.0254], ["O", 0.2975, 0.5364, 0.4202], ["O", 0.1492, 0.1371, 0.2312], ["Sr", 0.7475, 0.543, 0.3379], ["O", 0.5684, 0.9114, 0.1579], ["O", 0.4106, 0.1866, 0.975], ["Sr", 0.2387, 0.823, 0.3812], ["O", 0.3918, 0.9568, 0.6143], ["Sr", 0.1528, 0.6641, 0.6858], ["O", 0.8254, 0.5828, 0.5115], ["O", 0.6573, 0.1195, 0.9484], ["O", 0.2638, 0.302, 0.3318], ["Ga", 0.7822, 0.7989, 0.8584], ["Sr", 0.0305, 0.7456, 0.1494], ["Ga", 0.1525, 0.5772, 0.3857], ["O", 0.0824, 0.324, 0.0868], ["O", 0.3998, 0.782, 0.2804], ["O", 0.4366, 0.3896, 0.4791], ["Sr", 0.561, 0.1127, 0.2562], ["O", 0.2146, 0.03, 0.4131], ["O", 0.0683, 0.8793, 0.2966], ["Sr", 0.778, 0.2682, 0.8608]]}, "structure_after_r2scan": {"lattice_angstrom": [[12.333, -0.443, 0.121], [-0.443, 11.905, -0.095], [0.121, -0.095, 11.988]], "sites_fractional": [["Sr", 0.2217, 0.3673, 0.5432], ["O", 0.2536, 0.4904, 0.7027], ["O", 0.7676, 0.1441, 0.71], ["Sr", 0.9207, 0.0981, 0.5857], ["Ga", 0.3343, 0.2033, 0.841], ["Sr", 0.2774, 0.2811, 0.1084], ["O", 0.8137, 0.2645, 0.5123], ["Ga", 0.5382, 0.8405, 0.295], ["Ga", 0.0866, 0.0236, 0.3116], ["O", 0.879, 0.6798, 0.2767], ["Ga", 0.7496, 0.3411, 0.1393], ["O", 0.9734, 0.1036, 0.3716], ["Sr", 0.9501, 0.7514, 0.4494], ["Ga", 0.7577, 0.2541, 0.3714], ["Ga", 0.5572, 0.2217, 0.9919], ["Ga", 0.5055, 0.2674, 0.4815], ["Sr", 0.4225, 0.5713, 0.5826], ["Sr", 0.0813, 0.9639, 0.8879], ["Ga", 0.3397, 0.5162, 0.8267], ["O", 0.4639, 0.9075, 0.8454], ["O", 0.2848, 0.058, 0.8077], ["O", 0.1646, 0.6415, 0.2514], ["O", 0.9787, 0.2882, 0.8646], ["Sr", 0.7323, 0.5851, 0.6793], ["O", 0.8217, 0.3589, 0.2756], ["O", 0.4198, 0.2655, 0.7272], ["Ga", 0.3633, 0.4246, 0.3423], ["O", 0.5918, 0.3485, 0.9061], ["O", 0.8427, 0.9273, 0.4742], ["O", 0.3445, 0.6735, 0.8182], ["O", 0.9593, 0.5741, 0.7376], ["O", 0.1211, 0.6513, 0.8967], ["O", 0.7164, 0.4858, 0.1053], ["O", 0.3147, 0.4731, 0.9706], ["Sr", 0.3337, 0.6472, 0.1408], ["O", 0.132, 0.6928, 0.4904], ["Sr", 0.6399, 0.9999, 0.7929], ["O", 0.0754, 0.4462, 0.4285], ["O", 0.9701, 0.0773, 0.0016], ["Ga", 0.5333, 0.3644, 0.767], ["O", 0.4034, 0.4564, 0.2017], ["Sr", 0.7837, 0.0443, 0.0736], ["O", 0.4063, 0.1468, 0.439], ["Sr", 0.9409, 0.4369, 0.5734], ["Ga", 0.473, 0.0334, 0.5127], ["Sr", 0.1133, 0.4441, 0.9297], ["O", 0.6548, 0.7555, 0.3302], ["Sr", 0.5229, 0.4863, 0.0413], ["O", 0.7337, 0.8274, 0.7243], ["Ga", 0.6193, 0.8013, 0.0593], ["O", 0.6094, 0.2677, 0.1314], ["O", 0.4856, 0.5068, 0.7791], ["Ga", 0.7009, 0.2314, 0.615], ["O", 0.0663, 0.2705, 0.6246], ["O", 0.5487, 0.9495, 0.4148], ["Sr", 0.3959, 0.9677, 0.0472], ["O", 0.6982, 0.8813, 0.9481], ["O", 0.6171, 0.2965, 0.382], ["O", 0.3759, 0.1032, 0.2021], ["O", 0.8378, 0.2585, 0.0525], ["O", 0.2491, 0.8192, 0.0319], ["O", 0.6629, 0.3658, 0.6803], ["Ga", 0.3504, 0.9309, 0.7604], ["O", 0.0556, 0.0689, 0.7271], ["O", 0.8396, 0.9216, 0.2202], ["O", 0.7376, 0.7259, 0.1056], ["Sr", 0.6711, 0.8279, 0.5293], ["O", 0.9364, 0.8013, 0.8794], ["Ga", 0.244, 0.7511, 0.8969], ["Ga", 0.7818, 0.7801, 0.2434], ["Ga", 0.9715, 0.6514, 0.8703], ["Sr", 0.039, 0.2942, 0.2851], ["O", 0.5121, 0.695, 0.0276], ["O", 0.1999, 0.2625, 0.8524], ["Ga", 0.0751, 0.2206, 0.7691], ["Sr", 0.2197, 0.0766, 0.6112], ["O", 0.7526, 0.1148, 0.3038], ["Ga", 0.2851, 0.14, 0.3178], ["O", 0.579, 0.6739, 0.6146], ["Ga", 0.9831, 0.2281, 0.0128], ["O", 0.2186, 0.8426, 0.7724], ["O", 0.9302, 0.5882, 0.0068], ["O", 0.7377, 0.6426, 0.8858], ["Ga", 0.8476, 0.0099, 0.3466], ["Sr", 0.5388, 0.7196, 0.8187], ["O", 0.5705, 0.1555, 0.5695], ["Ga", 0.7849, 0.6017, 0.0267], ["O", 0.2966, 0.5371, 0.4222], ["O", 0.1551, 0.1321, 0.2233], ["Sr", 0.7403, 0.5389, 0.3408], ["O", 0.5791, 0.916, 0.159], ["O", 0.4081, 0.1919, 0.9755], ["Sr", 0.2412, 0.8278, 0.3724], ["O", 0.3798, 0.9555, 0.6069], ["Sr", 0.1523, 0.6564, 0.6837], ["O", 0.8288, 0.5841, 0.5082], ["O", 0.6503, 0.1215, 0.9444], ["O", 0.2641, 0.2971, 0.3379], ["Ga", 0.7888, 0.7965, 0.8583], ["Sr", 0.0358, 0.7321, 0.1482], ["Ga", 0.156, 0.5753, 0.3878], ["O", 0.0813, 0.3218, 0.0879], ["O", 0.4026, 0.7836, 0.277], ["O", 0.4346, 0.3936, 0.4806], ["Sr", 0.556, 0.1165, 0.2654], ["O", 0.2064, 0.0349, 0.4149], ["O", 0.0674, 0.8728, 0.298], ["Sr", 0.7788, 0.2814, 0.8613]]}, "run_times": ["r²SCAN and HSE06 on the channel's crystal in our DFT code (8 atoms): 26 s on 16 vCPUs (Intel Xeon).", "melt, quench and vibrations of the glass with PET-MAD, 6 runs (108 atoms): 1,003 to 1,596 s each on 4 vCPUs (AMD EPYC, Intel Xeon).", "r²SCAN relaxation of the glass in our DFT code, 6 runs (108 atoms): 214 to 1,415 s each on 16 vCPUs (Intel Xeon).", "levels of the glass in our DFT code, once with HSE06 and twice with dielectric-dependent PBE0, 6 runs (108 atoms): 373 to 773 s each on 16 vCPUs (AMD EPYC, Intel Xeon).", "melt and quench of the insulator on the channel with PET-MAD, 10 runs (230 atoms): 695 to 1,423 s each on 16 vCPUs (AMD EPYC, Intel Xeon).", "r²SCAN relaxation of the stack in our DFT code, 10 runs (230 atoms): 183 to 708 s each on 16 vCPUs (AMD EPYC, Intel Xeon)."]}